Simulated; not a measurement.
{"formula": "C3H5N2NaO4S", "space_group": "P2_1/c", "property": "Bader charges", "method": {"name": "r²SCAN+rVV10, with Bader's analysis of the density", "program": "our DFT code", "known_error": "In our tests on over 100 crystals, our DFT code's and VASP's mean charges of an element differed by 0.01 e in the median, and by about 0.3 e at most, in perchlorates, where our DFT code's match a calculation with all the electrons."}, "notes": ["Sites are numbered by element in the order of the structure's list, and are given only where an element's atoms differ by 0.05 e or more.", "A Bader charge is not an oxidation state: in a salt it's usually smaller, and in an alloy it also counts how the atoms share the space.", "Our own script averages the atoms' charges, and gives any maximum of the density on a bond between two like atoms of a non-metal or metalloid to those atoms.", "The remaining notes are on the crystal's structure and ground state.", "The gap in r²SCAN+rVV10 is typically 20 to 30% too narrow, by our tests."], "values": {"mean_charges_e": {"Na": 0.9, "C": 0.26, "O": -1.39, "N": -0.82, "H": 0.4, "S": 3.46}, "charges_of_unlike_sites_e": {"C1": -0.21, "C2": 0.52, "C3": 0.47, "O1": -1.43, "O2": -1.42, "O3": -1.26, "O4": -1.43, "N1": -0.89, "N2": -0.75, "H1": 0.61, "H2": 0.62, "H3": 0.54, "H4": 0.12, "H5": 0.14}, "mean_basin_volumes_Å3": {"Na": 8.3, "C": 9.9, "O": 18.0, "N": 13.5, "H": 3.4, "S": 4.9}}, "structure": {"cell": {"a": 10.268, "b": 6.893, "c": 10.064, "beta": 116.43}, "sites": [["Na", "4e", 0.0058, 0.0168, 0.2644], ["C", "4e", 0.3527, 0.7038, 0.5949], ["C", "4e", 0.4107, 0.7156, 0.0045], ["C", "4e", 0.466, 0.6005, 0.7027], ["O", "4e", 0.0832, 0.7481, 0.9219], ["O", "4e", 0.1528, 0.5483, 0.643], ["O", "4e", 0.1584, 0.2266, 0.9183], ["O", "4e", 0.176, 0.6013, 0.1656], ["N", "4e", 0.4193, 0.125, 0.8251], ["N", "4e", 0.4498, 0.2356, 0.946], ["H", "4e", 0.1517, 0.1721, 1.0041], ["H", "4e", 0.2627, 0.2403, 0.9484], ["H", "4e", 0.3207, 0.0565, 0.7706], ["H", "4e", 0.3556, 0.6254, 0.9079], ["H", "4e", 0.4714, 0.512, 0.793], ["S", "4e", 0.178, 0.7274, 0.58]], "relaxed_in": "r²SCAN+rVV10", "starting_structure": "a measured one from the Crystallography Open Database"}, "ground_state": {"method": "r²SCAN+rVV10", "program": "our DFT code", "energy_above_hull_meV_per_atom": 185, "magnetic_order": "none"}, "notes_on_the_results": {"notes": ["The remaining notes are on the crystal's structure and ground state.", "Its volume ends 5% smaller than in the measured structure from which it began. The calculation leaves out thermal and zero-point expansion."]}, "run_times": {"this_property": ["Our DFT code, r²SCAN+rVV10 single point with Bader charges (64 atoms, 72 k-points): 34 s on 16 vCPUs (AMD EPYC)."]}}